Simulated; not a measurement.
{"formula": "LiYbAlCl6", "space_group": "P-31c", "property": "refractive index and optical absorption", "method": {"name": "r²SCAN by independent particles, moved to HSE06's gap, without excitons, local fields, phonons or spin–orbit coupling", "program": "dft", "known_error": "We have no test on compounds of ytterbium, and in our tests on 54 other crystals with direct gaps over 1.2 eV, it missed the refractive index measured below the gap by 3% on average."}, "notes": ["The onsets share the error of HSE06's gap. In our tests on two compounds of divalent ytterbium, HSE06's gap without spin–orbit coupling was 0.3 and 0.85 eV narrower than the measured one.", "HSE06 puts ytterbium's filled 4f levels too high, so a gap that starts from them is too narrow, and far too narrow with the coupling.", "The remaining notes are on the crystal's structure and ground state.", "r²SCAN binds trivalent Yb too weakly, by about 0.6 eV for each Yb atom beyond its usual error, and divalent YbCl₂ by 0.4, in our tests against measurement.", "r²SCAN puts ytterbium's filled 4f states too high, so the real gap may be much wider than r²SCAN's.", "With spin–orbit coupling a gap in r²SCAN is usually too narrow, so it needn't be nearer the real one than the gap without."], "caution": "Some of these results are doubtful; see the notes after them.", "structure": {"cell": {"a": 6.287, "c": 11.758}, "sites": [["Li", "2c", "1/3", "2/3", 0.25], ["Yb", "2b", 0, 0, 0], ["Al", "2d", "2/3", "1/3", 0.25], ["Cl", "12i", 0.0227, 0.3684, 0.6358]], "relaxed_in": "r²SCAN", "starting_structure": "a calculated one from the Open Quantum Materials Database"}, "values": {"refractive_index_at_long_wavelengths": 1.74, "electronic_permittivity": 3.04, "refractive_index_at_589_nm": 1.78, "birefringence_at_long_wavelengths": 0.003, "birefringence_at_589_nm": 0.006, "abbe_number": 23, "onset_of_direct_absorption_at_1_per_μm_eV": 3.4, "onset_above_band_gap_eV": 0.01, "onset_of_direct_absorption_at_10_per_μm_eV": 3.48, "direct_absorption_at_589_nm_per_μm": 0, "efficiency_of_an_ideal_solar_cell_0.5_μm_thick_by_direct_absorption_percent": 1.7}, "ground_state": {"method": "r²SCAN", "program": "dft", "energy_above_hull_meV_per_atom": 58, "magnetic_order": "none"}, "notes_on_the_results": {"notes": ["The shift to HSE06's gap, of 2.30 eV, is probably set by d or f levels. It would then be false for the other transitions, and this spectrum far from the real one.", "Every transition is moved up by 2.30 eV, which makes the least direct gap 3.39 eV, as in HSE06. That is also its band gap.", "The transition across r²SCAN's least direct gap, at M, is weak: its Kane energy 2|p|²/m is 0.12 eV, as a mean over polarisations (0.11 across c and 0.12 along c). That is summed over the 14 transitions within about 0.03 eV of the lowest. No transition at that point up to 3.0 eV higher has a mean Kane energy of 1 eV. But absorption is strong just above that gap, so the transition across the least direct gap doesn't describe the edge.", "The polarisations' onsets lie close together: their spread, from where one reaches 1 per μm to where all do, is 0.01 eV.", "Up to 10 eV, the mean ε₂, smoothed by 0.1 eV, has peaks of 1.3 at 3.6 eV, 0.93 at 5.1 eV and 0.30 at 6.1 eV.", "The shift exceeds the gap that it corrects, so the strength of the absorption near the edge is uncertain. r²SCAN misplaces the f levels of Yb, so the transitions from or to them are unreliable.", "Spin–orbit coupling, which is left out, narrows the least direct gap by 0.64 eV, and may move the onsets by as much. A solar cell's efficiency could be far from this one."]}, "run_times": {"this_property": ["HSE06 single point with band energies (18 atoms, 48 k-points, bands at 3 k-points): 88 s on 16 vCPUs (AMD EPYC).", "r²SCAN single point with independent-particle optics (18 atoms, 48 k-points, 158 bands, k·p interpolation between the k-points): 74 s on 4 vCPUs (Intel Xeon).", "r²SCAN single point with independent-particle optics (18 atoms, 48 k-points, 1 k-point for the optics, 37 empty bands): 24 s on 4 vCPUs (Intel Xeon).", "Together these used 30 vCPU-minutes."]}}